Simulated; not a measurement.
{"title": "A matched pair for the selective deposition of HfO₂: Hf(OiPr)₄, with BuSH as the inhibitor, on Cu(111) and on SiO₂", "precursor": "Hf(OiPr)₄ [tetraisopropoxohafnium]", "inhibitor": "BuSH [butanethiol]", "co-reactant": "H₂O [water]", "series": ["Selective deposition: each precursor, after BuSH [butanethiol], on two surfaces. The first is bare Cu(111), and the second is amorphous SiO₂ with 4.1 OH per nm²", "Selective deposition: Hf(OiPr)₄ [tetraisopropoxohafnium], after each inhibitor, on two surfaces. The first is bare Cu(111), and the second is amorphous SiO₂ with 4.1 OH per nm²"], "method": "Plane-wave PAW DFT, on periodic slabs. Learned potentials quenched any glass and proposed the poses and paths, and r²SCAN+rVV10 refined the lowest, so it gives the structures, bond lengths and charges. The other functionals' energies are single points on those structures, with hybrids only where the slab has a gap. A lower pose or path may exist, and only a few sorts of first reaction were searched. On a layer those were up to three sorts at what is left of the surface, and one attack on the inhibitor.", "known_errors": "Such calculations failed our test of whether they predict a measured selectivity. A kinetic rule, which we fixed beforehand, turned their energies into a call of growth on one surface, on the other, or with no selectivity. It was right for 22 of 50 published cases (44%), where always saying “no selectivity” is right for 25. Of the 25 selective cases it got 6 and had 3 backwards, and it called 9 of the other 25 selective. Where all the functionals agreed it was right for 19 of 38. On 24 further cases it got 11, as does that same guess. This tests the slabs, the energies and that rule together, and says nothing of any one energy's accuracy. The simpler comparisons of rates that are given here weren't tested themselves, and neither they nor the methods' agreement should be read as a forecast of whether or where a film grows. Each surface is one small, ideal patch, which is taken to stay as it is. A rate is that of the most reactive site that was found, however scarce, so a face with few such sites can seem as reactive as one with many. Steps, grain boundaries, dirt, later reactions, the precursor's decomposition in the gas and the growth of nuclei are left out, so a ratio of first steps' rates isn't a film's selectivity. This method's transition states missed our check against measurements: r²SCAN+rVV10 put 18 of 19, mostly of small molecules on silicon and metals, lower against the gas than experiments do, and was off by 0.38 eV on average (76% of their mean size, or 3.7 decades in a rate at 250 °C), and rev-vdW-DF2 by 0.30 eV (59%). A second check judged r²SCAN+rVV10's mean errors by pass marks that we fixed beforehand. Its measurements are mostly of small molecules, and its desorptions mostly of weakly bound ones, near 200 K. The 55 free-energy barriers to desorption from metals were 22% off, mostly too high, which passes, but is no better than guessing one value for all (rev-vdW-DF2 was 30% off, mostly too low, and misses). Without Au and Ag r²SCAN+rVV10's error is 32%, which would miss. The 31 on bare oxides and graphite were 18% off, which passes (rev-vdW-DF2 was 29% off, and misses). The 20 prefactors of desorption were 1.5 decades off, mostly too high, which only just passes, but is no better than guessing one value for all. The 16 free-energy barriers to a first reaction on metals were 26% off, mostly too low, which misses (rev-vdW-DF2 was 26% off, mostly too low, and misses). The 14 free-energy barriers to a layer's decomposition on metals were 51% off, mostly too high, which misses, and is no better than guessing one value for all (rev-vdW-DF2 was 50% off, and misses). The worst was four times too high, in a perfect layer that left its fragments no free site, and 3 more layers gave no value. The 10 chances that a precursor reacts at a collision were 4.2 decades off, too high in 8, which misses, and is no better than guessing one value for all (rev-vdW-DF2 was 4.0 decades off, too high in 8, and misses). About half of those references are our estimates from the dose that saturates a face, whereas the calculation is for its best site. The 12 chances that H₂ or CH₄ reacts at a collision with a metal were 1.6 decades off, too high in 12, which passes (rev-vdW-DF2 was 1.0 decades off, too high in 10, and passes). The 43 full layers' densities were 27% off, which misses. On metals the outcome was right for 42 of 43 molecules that react on heating, and 18 of 27 that leave whole, which misses. Another 5 of its slowest cases hadn't ended. No rate was checked for a precursor of Mo, Ru or Hf, on a native oxide, or for any precursor on a layer. The SiO₂ slab isn't in its lowest form. The values here count from the slab as it was prepared, unless they say otherwise.", "definitions": "Energies are electronic ones, in eV, with no zero-point term. A binding energy, a top and a reaction energy count from the surface and the molecule apart, and are negative where they lie lower. A reaction's top is its highest saddle, or what stands in for one, and its products may lie higher still. Its barrier is that top above the whole molecule's bound state, as it's given. No barrier was searched between that state and the gas or a path's start, so the desorption barrier is taken as the binding's size. A reaction's values are those of the site where its path was followed, and its product may lie lower at another. A table of the fastest reaction's rates takes each method's own fastest at each temperature. But on a layer each reaction's way in from the gas was followed too, and gives the top where it's the harder step. A layer's loss counts from the intact layer, with any co-reactant apart. It's that of one of the better-held molecules, so a weaker one may go sooner, and the last ones later. A method that has no value for it is given r²SCAN+rVV10's in the fates. Those and the uptakes are a freshly dosed layer's, before any co-reactant. A star marks what is bound to the surface, and ·H a molecule or ligand that has taken up a hydrogen.", "rates": {"about": "Rates are by transition-state theory, from each named method's energies on r²SCAN+rVV10's structures, with a value for each temperature. The spread is the range of the methods' logarithms. rev-vdW-DF2 and optB88-vdW are close kin, so their agreement shows little. Gases are ideal, with their translation, rigid rotation, symmetry number and spin. Calculated vibrations are r²SCAN+rVV10's harmonic ones, of the whole molecule and of the surface's light atoms that it engages. A small imaginary one counts as real, and any under 50 cm⁻¹ is raised to that. Estimated vibrations come from a rule of ours, which turns a gas's rigid motions into soft vibrations and is fitted to calculated ones, so their prefactors are only typical ones. On 919 calculated states, most of them outside that fit, it misses the free energy's thermal part by 12% on average (about 13-fold in a rate at 280 °C), and by far more with bulky ligands, so it's shifted to match a like calculated state where there is one. For a bulky precursor that is bonded or reacting on an insulator's layer, that shift instead comes from fits of ours to how tightly its structure is held, made on about 4,000 calculated states. With each face left out in turn, they miss those states' thermal part by 5% on average (about threefold in a rate at 250 °C). They're less sure in the most crowded states, and at a top that is no saddle. On a conductor's layer the same fits are used, and are less sure, since they were made on insulators. They're corrected there by half of their mean miss on the clean face, for that precursor or else for others. Every site is taken to cover 0.2 nm², to match the calculated one, to ignore its neighbours and to trap each molecule that strikes it while it's empty. Desorption follows from that by detailed balance. “At once” marks a constant over kT/h, about 10¹³ s⁻¹, where this theory fails and no spread is given. A reaction's rate is how fast an unreacted site is converted for good, if that were its only reaction. A product can fall back until its by-product leaves, or until a further step uses it up, which is assumed to take a second. Only the time that a site spends unreacted is counted, so a rate can exceed that step's. A layer's group that leaves as a molecule counts as lost only once it's in the gas. An H atom that splits off an arriving molecule on a metal is assumed not to return. The rate includes the wait for a molecule, so it can't exceed the collisions, and methods that all reach that limit may still differ on the barrier. Tunnelling, other conformers and a weakly bound molecule's free gliding are left out, so the spread isn't the whole error. These are single steps on an ideal face, and not rates of growth.", "celsius": [150, 250, 350], "pressures_Pa": {"precursor": 10, "inhibitor": 100, "co-reactant": 100}}, "surfaces": {"Cu(111)": {"is": "bare Cu(111)", "work_function_eV": {"r²SCAN+rVV10": 4.94}}, "SiO₂": {"is": "amorphous SiO₂ with 4.1 OH per nm²", "note": "This is one patch of 1.5 nm² of one glass, whose sites differ from each other and from other patches'. It has strained small rings, and hollows about 5 Å deep.", "slab's_band_edges_from_the_vacuum_eV": {"r²SCAN+rVV10": {"highest_filled": -8.15, "lowest_empty": -1.93}, "HSE06-D3(BJ)": {"highest_filled": -9.09, "lowest_empty": -1.75}}}}, "precursor_on_the_clean_surfaces": {"Cu(111)": {"cell": "1.48 nm², 108 atoms before the gas, 3×3 k-points and 540 eV", "whole_molecule": {"held_by": "2 bonds between its O and the face's Cu and 3 bonds between its Hf and the face's Cu", "shortest_distances_Å": {"its O to the face's Cu": 2.12, "its Hf to the face's Cu": 3.16}, "its_most_stretched_bond": "Hf–O, by 4%", "bader_charge_of_the_bound_molecule_e": -0.06, "binding_energy_eV": {"r²SCAN+rVV10": -1.99, "rev-vdW-DF2": -1.39, "optB88-vdW": -1.7, "spread": "0.60 eV (30%)"}, "vibrations": "calculated", "desorption": {"log10_prefactor_per_second_at_250_C": 19.8, "log10_rate_constant_per_second": {"r²SCAN+rVV10": [-3.6, 0.9, 3.9], "rev-vdW-DF2": [3.6, 6.7, 8.8], "optB88-vdW": [-0.1, 3.7, 6.2], "spread": [7.2, 5.8, 4.9]}}}, "fastest_reaction_by_r²SCAN+rVV10_at_250_C": {"equation": "Hf(OiPr)₄ → C₁₂H₂₇HfO₄* + H*, by C–H scission", "doubts": ["Some of these results are doubtful; see the notes after them."], "sort": "scission of one of its C–H bonds", "lengths_at_its_top_Å": {"C–H, parting": 1.74}, "bader_charge_of_the_gas's_atoms_at_its_end_e": 0.19, "reaction_energy_eV": {"rev-vdW-DF2": -0.68, "optB88-vdW": -0.97}, "vibrations": "calculated", "log10_prefactor_per_second_at_250_C": 12.4, "notes_on_the_results": {"doubts": ["By r²SCAN+rVV10 at 250 °C its H could return within a second, so its rate holds only if that H is carried off."]}}, "other_reactions": [{"equation": "Hf(OiPr)₄ → Hf(OiPr)₃* + OiPr*", "r²SCAN+rVV10": {"reaction_energy_eV": -1.75}, "notes_on_the_results": {"doubts": ["At 250 °C its product mostly falls back."]}}]}, "SiO₂": {"cell": "1.45 nm², 101 atoms before the gas, 1×1 k-points and 540 eV", "whole_molecule": {"held_by": "1 bond between its Hf and the face's O and 2 hydrogen bonds between its O and the face's H", "shortest_distances_Å": {"its Hf to the face's O": 2.4, "its O to the face's H": 1.46}, "its_most_stretched_bond": "Hf–O, by 5%", "bader_charge_of_the_bound_molecule_e": 0.12, "binding_energy_eV": {"r²SCAN+rVV10": -1.68, "rev-vdW-DF2": -1.48, "optB88-vdW": -1.9, "HSE06-D3(BJ)": -1.7, "ωB97M-V": -1.64, "spread": "0.42 eV (25%)"}, "vibrations": "calculated", "desorption": {"log10_prefactor_per_second_at_250_C": 21.3, "log10_rate_constant_per_second": {"r²SCAN+rVV10": [1.7, 5.5, 8.0], "rev-vdW-DF2": [4.1, 7.4, 9.6], "optB88-vdW": [-0.9, 3.3, 6.2], "HSE06-D3(BJ)": [1.5, 5.3, 7.8], "ωB97M-V": [2.2, 5.8, 8.3], "spread": [5.0, 4.1, 3.4]}}}, "fastest_reaction_by_r²SCAN+rVV10_at_250_C": {"equation": "O–H* + Hf(OiPr)₄ → O–Hf(OiPr)₃* + iPrOH", "doubts": ["Some of these results are doubtful; see the notes after them."], "sort": "exchange of its OiPr with the face's O–H", "lengths_at_its_top_Å": {"O–H, parting": 1.12, "H–O, forming": 1.31, "Hf–O, forming": 2.34}, "reaction_energy_with_the_by_product_in_the_gas_eV": {"r²SCAN+rVV10": -1.2, "rev-vdW-DF2": -1.12, "optB88-vdW": -1.41, "HSE06-D3(BJ)": -1.34, "ωB97M-V": -1.22, "spread": "0.29 eV (24%)"}, "desorption_barrier_of_the_by_product_eV": {"r²SCAN+rVV10": 0.94, "rev-vdW-DF2": 0.81, "optB88-vdW": 1.0, "HSE06-D3(BJ)": 0.83, "ωB97M-V": 0.94, "spread": "0.19 eV (20%)"}, "vibrations": "calculated", "log10_prefactor_per_second_at_250_C": 12.2, "notes_on_the_results": {"doubts": ["Another proposed path, which might be lower, came to nothing in DFT."]}}}}, "inhibitor_on_the_clean_surfaces": {"Cu(111)": {"cell": "0.88 nm², 64 atoms before the gas, 4×4 k-points and 510 eV", "whole_molecule": {"held_by": "1 bond between its S and the face's Cu", "shortest_distances_Å": {"its S to the face's Cu": 2.34}, "bader_charge_of_the_bound_molecule_e": 0.05, "binding_energy_eV": {"r²SCAN+rVV10": -1.14, "rev-vdW-DF2": -0.9, "optB88-vdW": -1.0, "spread": "0.24 eV (21%)"}, "vibrations": "calculated", "desorption": {"log10_prefactor_per_second_at_250_C": 17.3, "log10_rate_constant_per_second": {"r²SCAN+rVV10": [4.6, 7.0, 8.7], "rev-vdW-DF2": [7.4, 9.3, 10.6], "optB88-vdW": [6.3, 8.4, 9.9], "spread": [2.8, 2.3, 1.9]}}}, "fastest_reaction_by_r²SCAN+rVV10_at_250_C": {"equation": "BuSH → SBu* + H*, by S–H scission", "doubts": ["Some of these results are doubtful; see the notes after them."], "sort": "scission of its S–H bond", "lengths_at_its_top_Å": {"S–H, parting": 1.67}, "bader_charge_of_the_gas's_atoms_at_its_end_e": -0.68, "barrier_eV": {"r²SCAN+rVV10": 0.41, "rev-vdW-DF2": 0.47, "optB88-vdW": 0.56, "spread": "0.15 eV (37%)"}, "top_eV": {"r²SCAN+rVV10": -0.73, "rev-vdW-DF2": -0.43, "optB88-vdW": -0.44, "spread": "0.30 eV (41%)"}, "vibrations": "calculated", "log10_prefactor_per_second_at_250_C": 13.1, "notes_on_the_results": {"doubts": ["Its reaction energy is that of a lower form of the product, to which no way was calculated."]}}, "log10_rate_of_the_fastest_reaction_per_site_per_second": {"r²SCAN+rVV10": [5.4, 5.4, 5.3], "rev-vdW-DF2": [5.4, 5.2, 4.8], "optB88-vdW": [5.4, 5.2, 4.8], "spread": [0.0, 0.2, 0.5]}, "other_reactions": [{"equation": "BuSH → SH* + C₄H₉*", "doubts": ["Some of these results are doubtful; see the notes after them."], "notes_on_the_results": {"doubts": ["At 250 °C its product mostly falls back.", "Its reaction energy is that of a lower form of the product, to which no way was calculated."]}}]}, "SiO₂": {"cell": "1.45 nm², 101 atoms before the gas, 1×1 k-points and 540 eV", "whole_molecule": {"held_by": "2 hydrogen bonds between its S and the face's H", "shortest_distances_Å": {"its S to the face's H": 2.17}, "bader_charge_of_the_bound_molecule_e": 0.09, "binding_energy_eV": {"r²SCAN+rVV10": -0.94, "rev-vdW-DF2": -0.9, "optB88-vdW": -1.14, "HSE06-D3(BJ)": -1.03, "ωB97M-V": -0.94, "spread": "0.24 eV (26%)"}, "vibrations": "calculated", "desorption": {"log10_prefactor_per_second_at_250_C": 17.4, "log10_rate_constant_per_second": {"r²SCAN+rVV10": [7.6, 9.5, 10.8], "rev-vdW-DF2": [8.1, 9.9, 11.1], "optB88-vdW": [5.2, 7.5, 9.1], "HSE06-D3(BJ)": [6.5, 8.6, 10.0], "ωB97M-V": [7.6, 9.5, 10.8], "spread": [2.9, 2.4, 2.0]}}}, "fastest_reaction_by_r²SCAN+rVV10_at_250_C": {"equation": "OH* + BuSH → SBu* + H₂O", "sort": "condensation of its S–H with the face's O–H group", "lengths_at_its_top_Å": {"S–H, parting": 1.68, "Si–O, parting": 1.74, "H–O, forming": 1.16, "Si–S, forming": 2.47}, "barrier_eV": {"r²SCAN+rVV10": 1.61, "rev-vdW-DF2": 1.58, "optB88-vdW": 1.62, "HSE06-D3(BJ)": 1.64, "ωB97M-V": 1.73, "spread": "0.15 eV (9%)"}, "top_eV": {"r²SCAN+rVV10": 0.67, "rev-vdW-DF2": 0.68, "optB88-vdW": 0.47, "HSE06-D3(BJ)": 0.61, "ωB97M-V": 0.79, "spread": "0.32 eV (48%)"}, "desorption_barrier_of_the_by_product_eV": {"r²SCAN+rVV10": 0.2, "rev-vdW-DF2": 0.06, "optB88-vdW": 0.13, "HSE06-D3(BJ)": 0.06, "ωB97M-V": 0.17, "spread": "0.14 eV (70%)"}, "vibrations": "calculated", "log10_prefactor_per_second_at_250_C": 11.9}, "log10_rate_of_the_fastest_reaction_per_site_per_second": {"r²SCAN+rVV10": [-8.5, -7.0, -5.9], "rev-vdW-DF2": [-8.6, -7.1, -6.0], "optB88-vdW": [-6.6, -5.1, -4.3], "HSE06-D3(BJ)": [-7.8, -6.4, -5.4], "ωB97M-V": [-10.0, -8.1, -6.9], "spread": [3.4, 3.0, 2.6]}, "other_reactions": [{"equation": "BuSH → SBu* + H*, by S–H scission, opening one of the face's Si–O bonds", "notes_on_the_results": {"doubts": ["At 250 °C its product mostly falls back.", "A path with a saddle 0.12 eV lower was passed over, for its poorer product or its other stages."]}}]}}, "inhibitor_layers": {"Cu(111)": {"form": "a layer of C₄H₉S from BuSH, held by S–Cu bonds (BuSH → C₄H₉S* + ½ H₂)", "molecules_in_the_cell": 9, "molecules_per_nm2": 6.1, "height_Å": 7.9, "bonds_to_the_face": {"S–Cu": {"for_each_molecule": 3.0, "mean_Å": 2.31}}, "share_of_the_face_hidden_from_above": 0.97, "widest_opening_from_above_Å": 0.4, "widest_opening_with_one_missing_Å": 2.2, "energy_of_adding_the_first_eV": {"r²SCAN+rVV10": -1.59, "rev-vdW-DF2": -1.2, "optB88-vdW": -1.23, "spread": "0.39 eV (25%)"}, "loss_by_heat": {"equation": "C₄H₉S* → C₄H₉* + S*", "doubts": ["Some of these results are doubtful; see the notes after them."], "top_eV": {"r²SCAN+rVV10": 1.55, "rev-vdW-DF2": 1.43, "optB88-vdW": 1.41, "spread": "0.14 eV (9%)"}, "reaction_energy_eV": {"r²SCAN+rVV10": 1.39, "rev-vdW-DF2": 1.29, "optB88-vdW": 1.25, "spread": "0.14 eV (10%)"}, "vibrations": "calculated and estimated", "log10_rate_of_crossing_its_top_per_molecule_per_second": {"r²SCAN+rVV10": [-5.1, -1.6, 0.7], "rev-vdW-DF2": [-3.7, -0.5, 1.7], "optB88-vdW": [-3.4, -0.3, 1.9], "spread": [1.7, 1.3, 1.2]}, "notes_on_the_results": {"doubts": ["By r²SCAN+rVV10 at 250 °C its product mostly falls back, so its rate of crossing is an upper limit on its decomposing by this path.", "In C₄H₉S* → C₄H₉* + S* nothing was followed to the gas. Its products lie where the path ended, which may be far above their lowest places. So the molecule may decompose nearly as fast as it crosses that top."]}}, "loss_by_H₂O": {"equation": "C₄H₉S* + H₂O → BuSH + OH*", "doubts": ["Some of these results are doubtful; see the notes after them."], "top_eV": {"r²SCAN+rVV10": 0.93, "rev-vdW-DF2": 0.96, "optB88-vdW": 0.87, "spread": "0.09 eV (10%)"}, "reaction_energy_with_the_by_product_in_the_gas_eV": {"r²SCAN+rVV10": 1.75, "rev-vdW-DF2": 1.65, "optB88-vdW": 1.76, "spread": "0.11 eV (6%)"}, "the_same_with_the_product_settled_to_a_lower_form_which_the_rates_do_not_use_eV": {"r²SCAN+rVV10": 1.51, "rev-vdW-DF2": 1.42, "optB88-vdW": 1.52, "spread": "0.10 eV (7%)"}, "vibrations": "calculated", "notes_on_the_results": {"doubts": ["A stretch of its way has no located saddle, and a higher one may lie there.", "This is of H₂O's binding. No bound state of the whole molecule was found."]}}}, "SiO₂": {"form": "a layer of C₄H₉S from BuSH, held by S–Si bonds, in place of some of the face's OH (BuSH + OH* → C₄H₉S* + H₂O)", "molecules_in_the_cell": 5, "molecules_per_nm2": 3.4, "height_Å": 3.5, "bonds_to_the_face": {"S–Si": {"for_each_molecule": 1.0, "mean_Å": 2.11}}, "share_of_the_face_hidden_from_above": 0.94, "widest_opening_from_above_Å": 1.6, "widest_opening_with_one_missing_Å": 2.4, "face's_protons_left_in_the_cell": {"O–H": 1}, "energy_of_adding_the_first_eV": {"r²SCAN+rVV10": 0.24, "rev-vdW-DF2": 0.19, "optB88-vdW": 0.06, "HSE06-D3(BJ)": 0.06, "ωB97M-V": 0.2, "spread": "0.18 eV (75%)"}, "notes_on_the_results": {"doubts": ["By r²SCAN+rVV10 this form wouldn't be taken up in 100 s at 100 Pa and then stay for a second, between 100 and 300 °C, so the layer may not form.", "At 200 °C, with the inhibitor at 100 Pa and what it gives off at 0.1 Pa, this layer's free energy is about 1.7 eV a cell above that of the clean face, by r²SCAN+rVV10 and a lone molecule's thermal terms. So it would fill only with more of the inhibitor, or less of that gas."]}}}, "precursor_on_a_full_layer": {"Cu(111)": {"note": "These take the layer as given, though r²SCAN+rVV10 doesn't show it to stay at 350 °C.", "cell": "1.48 nm², with 234 atoms in the slab and its layer, 2×2 k-points and a cutoff of 540 eV", "whole_molecule": {"held_by": "no bond or hydrogen bond, going by distances", "shortest_distances_Å": {"its H to an inhibitor's H": 2.23}, "height_of_its_Hf_above_the_undisturbed_layer's_highest_heavy_atom_Å": 3.8, "bader_charge_of_the_bound_molecule_e": 0.0, "binding_energy_eV": {"r²SCAN+rVV10": -0.68, "rev-vdW-DF2": -0.64, "optB88-vdW": -1.02, "spread": "0.38 eV (56%)"}, "vibrations": "estimated", "desorption": {"log10_rate_constant_per_second": {"r²SCAN+rVV10": ["at once", "at once", "at once"], "rev-vdW-DF2": ["at once", "at once", "at once"], "optB88-vdW": [9.0, 11.1, 12.5]}}}, "log10_rate_of_the_fastest_reaction_per_site_per_second": {"r²SCAN+rVV10": [-34.6, -28.7, -24.7], "rev-vdW-DF2": [-29.0, -24.2, -20.9], "optB88-vdW": [-21.5, -18.1, -15.8], "spread": [13.1, 10.6, 8.9]}}, "SiO₂": "It wasn't calculated, since this layer isn't shown to stay at any of these temperatures, by any of the methods."}, "precursor_on_a_layer_with_one_molecule_missing": {"Cu(111)": {"note": "These take the layer as given, though r²SCAN+rVV10 doesn't show it to stay at 350 °C.", "cell": "1.48 nm², with 220 atoms in the slab and its layer, 2×2 k-points and a cutoff of 540 eV", "not_searched": ["The products of scission of its Hf–OiPr bond didn't keep their bonds as DFT relaxed them."], "whole_molecule": {"held_by": "no bond or hydrogen bond, going by distances", "shortest_distances_Å": {"its Hf to an inhibitor's H": 3.22}, "height_of_its_Hf_above_the_undisturbed_layer's_highest_heavy_atom_Å": 2.7, "bader_charge_of_the_bound_molecule_e": 0.01, "binding_energy_eV": {"r²SCAN+rVV10": -0.91, "rev-vdW-DF2": -0.76, "optB88-vdW": -1.26, "spread": "0.50 eV (55%)"}, "vibrations": "estimated", "desorption": {"log10_prefactor_per_second_at_250_C": 19.9, "log10_rate_constant_per_second": {"r²SCAN+rVV10": [10.4, 12.2, "at once"], "rev-vdW-DF2": [12.1, "at once", "at once"], "optB88-vdW": [6.2, 8.9, 10.6], "spread": [5.9, null, null]}}}, "fastest_reaction_by_r²SCAN+rVV10_at_250_C": {"equation": "Hf(OiPr)₄ → C₁₂H₂₇HfO₄* + H*, by C–H scission", "doubts": ["Some of these results are doubtful; see the notes after them."], "sort": "scission of one of its C–H bonds", "lengths_at_its_top_Å": {"C–H, parting": 1.75}, "barrier_eV": {"r²SCAN+rVV10": 2.08, "rev-vdW-DF2": 2.0, "optB88-vdW": 1.87, "spread": "0.21 eV (10%)"}, "top_eV": {"r²SCAN+rVV10": 1.17, "rev-vdW-DF2": 1.23, "optB88-vdW": 0.61, "spread": "0.62 eV (53%)"}, "reaction_energy_eV": {"r²SCAN+rVV10": 0.74, "rev-vdW-DF2": 0.83, "optB88-vdW": 0.22, "spread": "0.61 eV (82%)"}, "vibrations": "estimated", "log10_prefactor_per_second_at_250_C": 10.6, "notes_on_the_results": {"doubts": ["By r²SCAN+rVV10 at 250 °C its H could return within a second, so its rate holds only if that H is carried off.", "Its saddle wasn't followed down to the reactants and the products.", "The search drew one of the face's own Cu atoms 2.1 Å up in the products, and the energies include that. No barrier to that was calculated."]}}, "log10_rate_of_the_fastest_reaction_per_site_per_second": {"r²SCAN+rVV10": [-18.5, -16.0, -14.3], "rev-vdW-DF2": [-19.2, -16.6, -14.8], "optB88-vdW": [-11.8, -10.6, -9.8], "spread": [7.4, 6.0, 5.0]}}, "SiO₂": "It wasn't calculated, since this layer isn't shown to stay at any of these temperatures, by any of the methods."}, "comparison": {"about": "These are calculated steps on ideal slabs, and no forecast of whether or where a film grows, even where the methods agree. A rule that we built on such steps called 22 of 50 published cases of selective deposition rightly (44%), where always saying “no selectivity” gets 25. What follows comes from the same states as the rates above. The precursor's uptake is how often an empty site gains it for at least a second. Where the bound molecule stays that long, every collision is assumed to count, less any that a calculated saddle before that state turns back. Otherwise it's the collisions times the chance of its likeliest reaction that leaves its central atom there. It has a range where a product can fall back or carry that atom off, or where the whole molecule, if it ignored its neighbours, would fill most sites but leaves within a second, as the further step that uses that state up takes a second or no time. Where r²SCAN+rVV10 has a by-product leave within that second, its calculated exit is the further step, and gives no range. By our own criterion the inhibitor stays where a lone molecule takes the layer's form within 100 s at 100 Pa, and then can't return to the gas within a second. A form that loses an H to a metal, or an acidic one to a bare metallic nitride's N or a metal's adsorbed O (whose hop to the metal is assumed), stays instead unless it's over 0.2 eV uphill in free energy, with that H adsorbed or gone as H₂ at 0.1 Pa, and always where we lack the H's energy. The layer is then taken to be complete, unless heat removes one of its molecules, or takes one over the top of a scission on a metal (other than a β hydrogen's), within a second, which may only thin it, and the precursor then has no rate. Nor has it where a form that wouldn't last crosses such a top, or loses one of two fragments other than H, sooner than it returns to the gas. Otherwise, where no form stays the surface is taken to be clean, though a few molecules may still break there, and where only another form does, whose layer wasn't calculated, the precursor has no rate. A layer is full by our own cut-off on what a further molecule gains, and a missing molecule's site is as it was before the inhibitor came. Further bonds, cross-links and reactions of a molecule's leftover ligands are left out, and only a few sorts of loss were searched. A form that has given off a by-product is assumed not to return, though on a hydroxylated oxide it might, by taking a neighbouring OH's proton.", "the_inhibitor's_fate": {"Cu(111)": {"r²SCAN+rVV10": ["stays", "stays", "may decompose"], "rev-vdW-DF2": ["stays", "stays", "may decompose"], "optB88-vdW": ["stays", "stays", "thins or decomposes"]}, "SiO₂": {"r²SCAN+rVV10": ["reacts too slowly to stay", "reacts too slowly to stay", "reacts too slowly to stay"], "rev-vdW-DF2": ["reacts too slowly to stay", "reacts too slowly to stay", "reacts too slowly to stay"], "optB88-vdW": ["reacts too slowly to stay", "reacts too slowly to stay", "reacts too slowly to stay"], "HSE06-D3(BJ)": ["reacts too slowly to stay", "reacts too slowly to stay", "reacts too slowly to stay"], "ωB97M-V": ["reacts too slowly to stay", "reacts too slowly to stay", "reacts too slowly to stay"]}}, "log10_of_the_precursor's_uptake_on_Cu(111)_over_that_on_SiO₂": {"without the inhibitor": {"r²SCAN+rVV10": [0.0, 0.0, 0.0], "rev-vdW-DF2": ["-1.2 to 0.0", "-2.4 to -0.7", "-3.0 to -1.6"], "optB88-vdW": [0.0, -0.1, -0.8], "spread": [1.2, 2.4, 3.0]}}, "at_250_C": {"the inhibitor": "By r²SCAN+rVV10, on Cu(111) the inhibitor stays, and on SiO₂ it reacts too slowly to stay. On Cu(111) heat breaks up a better-held molecule of the layer in very roughly 10^2 s (C₄H₉S* → C₄H₉* + S*, +1.4 eV), though its fragments lie so high, where its path ended, that they would nearly always rejoin. What that leaves can differ from the calculated gap.", "without the inhibitor": "By r²SCAN+rVV10, on Cu(111) the precursor is taken up by reacting (Hf(OiPr)₄ → C₁₂H₂₇HfO₄* + H*, by C–H scission), at about 10^4 s⁻¹. On Cu(111) that holds only if the H that it loses doesn't return, which is unlikely unless it reacts further, as the step is uphill in free energy even with that H gone as H₂. On SiO₂ the precursor is taken up by reacting (O–H* + Hf(OiPr)₄ → O–Hf(OiPr)₃* + iPrOH), at about 10^4 s⁻¹. Its calculated uptake is within tenfold on the two by r²SCAN+rVV10 and optB88-vdW, but left undecided between the two by rev-vdW-DF2. It's over 1 s⁻¹ on both by all 3 methods."}}, "run_times": {"about": "Measured hours of all the calculations that this pair draws on, most of which other records share. A card is a GPU.", "programs": ["dft", "dft", "PET-MAD-S 1.6.0", "dft-python", "simple-dftd3 1.7"], "r²SCAN+rVV10": {"core_hours": 3557.55}, "rev-vdW-DF2": {"core_hours": 349.22}, "optB88-vdW": {"core_hours": 369.12}, "HSE06-D3(BJ)": {"core_hours": 0.25, "card_hours": 0.12}, "ωB97M-V": {"core_hours": 0.77, "card_hours": 0.22}, "searches, and other runs": {"core_hours": 1247.77, "card_hours": 0.23}}}